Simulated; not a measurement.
{"formula": "ScAg4In", "space_group": "F-43m", "property": "orbital make-up of the electronic states", "method": {"name": "r²SCAN, with Löwdin's projections of the states", "program": "our DFT code", "known_error": "In our tests on 61 crystals, our DFT code and VASP agreed within 0.05 eV on a centre and 1 point on a share nine times in ten, but another choice of orbitals often changes a share by 10 to 60% of itself, and typically moves a centre by 0.1 eV, or by 0.3 for an early metal's d and 0.7 for a metal's p."}, "notes": ["Our DFT code projects the states on free atoms' orbitals, made orthogonal by Löwdin's method, and our own script averages over energy, so counts and shares are approximate.", "A shell's centre is the mean energy of the middle 80% of its filled states, over all its element's atoms, and its marks are the means around their 10% and 90% points. Its count includes its share of the bonds, so a formally empty shell has one too.", "Energies are from the Fermi level, and states are counted down to −12 eV, or −17 for Sc 3d, In 5s and In 5p. A shell may have gaps between its marks, so its centre is a mean and needn't be a level. Weight in a distant band can pull a mark far out, and the centre too.", "Densities of states are of both spins, and are converged to about 5%, except beside narrow peaks and in dips. Those at the Fermi level are averaged over about 0.1 eV, so beside a steep edge they take in its tail.", "The rest of the states lies in shells that aren't named, such as most elements' outer s, or in no orbital, as between the atoms. Most metals' empty p shells aren't projected on, so their neighbours' counts and shares take in part of that weight.", "The d shell of Sc is wide enough to take in part of the neighbours' states, so its weight in the filled states and at the Fermi level can be too high.", "These states are calculated without spin–orbit coupling, which would split In 5p."], "values": {"filled_shells": {"Sc 3d": {"electrons_per_atom": 1.7, "centre_eV": -1.84, "lower_mark_eV": -5.5, "upper_mark_eV": -0.2}, "Ag 4d": {"electrons_per_atom": 9.8, "centre_eV": -4.99, "lower_mark_eV": -6.3, "upper_mark_eV": -3.6}, "In 5s": {"electrons_per_atom": 1.4, "centre_eV": -5.63, "lower_mark_eV": -7.5, "upper_mark_eV": -2.0}, "In 5p": {"electrons_per_atom": 2.9, "centre_eV": -2.42, "lower_mark_eV": -5.7, "upper_mark_eV": -0.3}}, "states_at_the_fermi_level_per_eV_per_atom": 0.11, "mean_states_per_eV_per_atom_in_ranges_from_the_fermi_level": {"−1.5 to 0 eV": 0.44, "−0.3 to 0 eV": 0.54, "0 to 0.3 eV": 0.038, "0 to 1.5 eV": 0.82}, "shares_at_the_fermi_level_percent": {"Sc 3d": 35, "In 5p": 28, "Ag 4d": 6, "In 5s": 2, "the rest": 29}, "states_at_the_fermi_level_per_eV_per_atom_of_its_element": {"Sc 3d": 0.24, "Ag 4d": 0.011, "In 5s": 0.011, "In 5p": 0.19}}, "structure": {"cell": {"a": 7.719}, "sites": [["Sc", "4a", 0, 0, 0], ["Ag", "16e", 0.6253, 0.6253, 0.6253], ["In", "4c", 0.25, 0.25, 0.25]], "relaxed_in": "r²SCAN", "starting_structure": "a calculated one from the Alexandria database"}, "ground_state": {"method": "r²SCAN", "program": "our DFT code", "energy_above_hull_meV_per_atom": 88, "magnetic_order": "none"}, "notes_on_the_results": {"notes": ["Within 1.5 eV of the Fermi level the density of states, per eV and atom and averaged over about 0.1 eV, is highest (1.66) at +1.30 eV. Within 1.5 eV of the Fermi level it is lowest (0.034) at +0.15 eV."]}, "run_times": {"this_property": ["Our DFT code, r²SCAN single point with density of states (6 atoms, 8×8×8 k-mesh, 15×15×15 k-mesh for the density of states): 40 s on 4 vCPUs (Intel Xeon)."]}}